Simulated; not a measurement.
{"formula": "Ta8W", "space_group": "I4/mmm", "property": "electron–phonon coupling and superconductivity", "method": {"name": "Harmonic phonons and their coupling to the electrons by linear response in PBEsol, with spin–orbit coupling, and then the isotropic Eliashberg equations, with an assumed μ* of 0.13, the conventional value (arXiv:cond-mat/9604124), which we take at the phonons' root mean square energy", "program": "dft", "known_error": "In our tests on 11 heavy superconductors it gave 0.4 to 3.4 times the measured transition temperatures, and typically 0.8 times."}, "notes": ["The mesh of phonons stands for a supercell 17 Å wide. The electrons' smearing of 0.4 eV, with which the phonons were calculated, can hide a weak charge-density wave. For the sums over the Fermi surface, the phonons and their coupling were interpolated onto a much denser mesh.", "Our own script gets the gap at 0 K, which is Δ and not 2Δ, from the isotropic transition by Mitrović's fit, the coherence length from that gap, and the penetration depth from λ and the plasma energy, as means over directions for a crystal without defects.", "It's in PBEsol since we don't run r²SCAN's linear response with spin–orbit coupling."], "caution": "Some of these results are doubtful; see the notes after them.", "values": {"electron_phonon_coupling_lambda": 0.72, "lambda_by_the_element_that_moves": {"Ta": 0.64, "W": 0.07}, "three_lowest_branches_share_of_lambda_percent": 18, "most_strongly_coupled_share_of_the_zone_that_gives_half_of_lambda_percent": 48, "superconducting_temperature_K": 4.1, "superconducting_temperature_at_other_mu_star_K": {"0.10": 5.5, "0.16": 2.9}, "superconducting_temperature_anisotropic_K": 4.2, "superconducting_temperature_by_mcmillans_formula_K": 4.4, "superconducting_temperature_by_allen_and_dynes_formula_K": 4.5, "superconducting_gap_meV": 0.64, "gap_spread_percent": 31, "london_penetration_depth_nm": 37, "coherence_length_nm": 100, "sommerfeld_coefficient_with_phonon_enhancement_mJ_per_K2_per_mol_of_formula_units": 40, "states_of_both_spins_at_fermi_level_per_eV_per_atom": 1.1, "plasma_energy_eV": 7.0, "root_mean_square_fermi_speed_1e6_m_per_s": 0.54, "coupling_weighted_logarithmic_mean_phonon_energy_meV": 13, "coupling_weighted_root_mean_square_phonon_energy_meV": 15, "lambda_times_mean_square_phonon_energy_meV2": 160, "phonon_energy_below_which_half_of_lambda_lies_meV": 14, "highest_phonon_energy_meV": 22}, "structure": {"cell": {"a": 9.883, "c": 3.275}, "sites": [["Ta", "8h", 0.3371, 0.3371, 0], ["Ta", "8i", 0.3345, 0, 0], ["W", "2a", 0, 0, 0]], "relaxed_in": "r²SCAN", "starting_structure": "a calculated one from the Alexandria database"}, "ground_state": {"method": "r²SCAN", "program": "dft", "energy_above_hull_meV_per_atom": 12, "magnetic_order": "none"}, "notes_on_the_results": {"notes": ["The values aren't for the structure given, but for the one to which it relaxes again in PBEsol without spin–orbit coupling, where its volume is 2.1% smaller.", "The anisotropic transition temperature is from equations that let the gap vary over the Fermi surface, and follow the density of states away from the Fermi level. At a quarter of that temperature, the middle 90% of the states at the Fermi level have gaps of 0.53 to 0.73 meV, a spread of 31% of their mean.", "With an eighth of the points on the mesh for the Fermi surface, λ comes out within 1%, and the transition within 0.1 K. The full mesh's density of states is within 3% of the converged one. The phonons' own mesh wasn't refined."]}, "run_times": {"this_property": ["PBEsol single point, 2 runs (9 atoms): 7 s (81 k-points) and 22 s (648 k-points) on 4 vCPUs (Intel Xeon).", "PBEsol relaxation (9 atoms, 375 k-points, 6 steps): 22 s on 4 vCPUs (Intel Xeon).", "PBEsol+SOC DFPT electron–phonon coupling with its ground state, Boltzmann resistivity and Eliashberg equations (9 atoms, 192 k-points, 24-point q-mesh, 3,000-point fine k- and q-mesh): 48 min on 60 vCPUs (Intel Xeon).", "Together these used 48 vCPU-hours."]}}